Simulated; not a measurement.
{"formula": "CuSbS2", "space_group": "P-1", "property": "refractive index and optical absorption", "method": {"name": "r²SCAN+rVV10 by independent particles, moved to HSE06's gap, without excitons, local fields, phonons or spin–orbit coupling", "program": "dft", "known_error": "In our tests on 54 crystals with direct gaps over 1.2 eV, it missed the refractive index measured below the gap by 3% on average, while Abbe numbers were about a quarter too high, and absorption near the edge was often only half the measured."}, "notes": ["Local fields would lower the index and the absorption most for light polarised perpendicular to its layers. In our tests on four layered semiconductors, that index less the one within the layers was 0.2 to 0.6 too high, so a large birefringence may be half the real one, and a small one many times too small or of the wrong sign. If p, d or f levels of Sb form a band edge, spin–orbit coupling mixes them, which can brighten a weak or forbidden transition, though not one that parity forbids, and can shrink the spread between polarisations.", "The onsets share the error of HSE06's gap. In our tests on 80 compounds of Cu or Ag, HSE06 missed the measured gap by 0.35 eV on average, and was usually too narrow.", "Coordinates of k are in the reciprocal axes of the conventional cell.", "The remaining notes are on the crystal's structure and ground state.", "r²SCAN+rVV10 puts Cu's and Ag's filled d levels too high, so such a compound's gap is typically 0.6 to 1.1 eV too narrow, and can close."], "values": {"refractive_index_at_long_wavelengths": 3.27, "electronic_permittivity": 10.7, "refractive_index_at_589_nm": 4.12, "refractive_index_at_589_nm_by_polarisation": {"at 43° from b": 3.17, "at 47° from a": 3.77, "at 31° from c": 5.15}, "birefringence_at_long_wavelengths": 0.859, "birefringence_at_589_nm": 1.98, "abbe_number": null, "onset_of_direct_absorption_at_1_per_μm_eV": 1.38, "onset_above_band_gap_eV": 0.17, "onset_of_direct_absorption_at_10_per_μm_eV": 2.03, "direct_absorption_at_589_nm_per_μm": 12, "efficiency_of_an_ideal_solar_cell_0.5_μm_thick_by_direct_absorption_percent": 27.7}, "structure": {"cell": {"a": 5.721, "b": 5.837, "c": 6.622, "alpha": 118.34, "beta": 102.49, "gamma": 98.08}, "sites": [["Cu", "2i", 0.0432, 0.029, 0.3368], ["Sb", "2i", 0.4094, 0.6387, 0.7818], ["S", "2i", 0.1841, 0.3661, 0.29], ["S", "2i", 0.3407, 0.1854, 0.734]], "relaxed_in": "r²SCAN+rVV10", "starting_structure": "a calculated one from the Alexandria database"}, "ground_state": {"method": "r²SCAN+rVV10", "program": "dft", "energy_above_hull_meV_per_atom": 137, "magnetic_order": "none"}, "notes_on_the_results": {"notes": ["Every transition is moved up by 0.48 eV, which makes the least direct gap 1.29 eV, as in HSE06. The band gap in HSE06 is 1.20 eV, and without phonons nothing is absorbed between the two.", "The transition across r²SCAN+rVV10's least direct gap, at a point near k = (−0.4, 0.44, 0.02), is weak: its Kane energy 2|p|²/m is 0.39 eV, as a mean over polarisations. The first transition at that point whose mean Kane energy is 1 eV or more lies 0.52 eV higher.", "Some polarisation reaches 1 per μm at 1.30 eV, and at 1.74 eV all of them do, a spread of 0.44 eV. The first polarisation lies at 24° from b and the last at 41° from c, 74° apart.", "Up to 8 eV, the mean ε₂, smoothed by 0.1 eV, has a peak of 14 at 3.2 eV.", "Light of 589 nm lies above the direct gap, so the index there is the real part of a complex one, which we haven't tested and which can change fast with the wavelength. The mean index doesn't rise from 656 nm to 486, where it is 3.98 and 3.90, so it has no Abbe number.", "Sunlight (AM1.5G) offers 39.8 mA/cm² above the band gap of 1.20 eV, of which a film 500 nm thick on a mirror, with no reflection at its front, absorbs 33.2 by direct transitions. With only the radiative loss of a perfect absorber with that gap, a film's efficiency would be 27.7%.", "The remaining notes are on the crystal's structure and ground state.", "Another structure of this formula, a measured one (COD 9009503) in space group Pnma, lies 135 meV per atom below the crystal."]}, "run_times": {"this_property": ["HSE06 single point with band energies (8 atoms, 100 k-points, bands at 10 k-points): 31 s on 16 vCPUs (AMD EPYC).", "r²SCAN+rVV10 single point with independent-particle optics (8 atoms, 180 k-points, 81 bands, k·p interpolation between the k-points): 29 s on 16 vCPUs (Intel Xeon).", "r²SCAN+rVV10 single point with independent-particle optics (8 atoms, 180 k-points, 1 k-point for the optics, 13 empty bands): 10 s on 16 vCPUs (AMD EPYC).", "Together these used 19 vCPU-minutes."]}}